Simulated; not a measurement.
{"formula": "Cs2CuBr2Cl2", "space_group": "Cmce", "property": "effective masses", "method": {"name": "r²SCAN+rVV10 without spin–orbit coupling or phonons, as the bare bands' conductivity masses, averaged over each edge's carriers at 300 K", "program": "The DFT code and BoltzTraP2 26.3.1"}, "notes": ["A carrier's mass is the harmonic mean over directions.", "The distance to the next band is the least at one k-point, among the states within 0.1 eV of the edge.", "A density-of-states mass is that of one band with both spins which would hold as many carriers.", "The moments are held in their order, which a real crystal may have lost at 300 K. Another order, even of nearly the same energy, can halve or double a heavy mass.", "Coordinates of k are in the reciprocal axes of the conventional cell.", "The remaining notes are on the crystal's structure and ground state.", "Without a U, the gap in r²SCAN+rVV10 of a compound with moments on an open d shell can be several times too narrow.", "r²SCAN+rVV10 can choose the wrong magnetic order, or give one to a crystal that really has none."], "caution": "Some of these results are doubtful; see the notes after them.", "values": {"electron_mass_mₑ": 5.4, "electron_masses_by_direction_mₑ": {"along c": 4.0, "along b": 6.2, "along a": 7.2}, "electron_density_of_states_mass_mₑ": 6.9, "effective_density_of_conduction_states_at_300_K_per_cm3": 4.5e+20, "conduction_bottom_at": "near k = (0, 0.53, 0)", "distance_to_the_next_conduction_band_of_its_spin_eV": 0.0, "distance_to_the_conduction_bottom_of_the_other_spin_eV": 3.21, "hole_mass_mₑ": 2.7, "hole_masses_by_direction_mₑ": {"along c": 1.9, "along b": 1.9, "along a": 28}, "hole_density_of_states_mass_mₑ": 2.3, "effective_density_of_valence_states_at_300_K_per_cm3": 8.5e+19, "valence_top_at": "zone-boundary point k = (1, 0, 0)", "distance_to_the_next_valence_band_of_its_spin_eV": 0.05, "distance_to_the_valence_top_of_the_other_spin_eV": 0.61}, "structure": {"cell": {"a": 16.803, "b": 7.388, "c": 7.388}, "sites": [["Cs", "8d", 0.364, 0, 0], ["Cu", "4a", 0, 0, 0], ["Br", "8d", 0.1493, 0, 0], ["Cl", "8f", 0, 0.2161, 0.2161]], "relaxed_in": "r²SCAN+rVV10", "starting_structure": "a calculated one, made by putting other elements into a structure from the Materials Project or the Crystallography Open Database and relaxing it with the learned potential PET-OMat"}, "ground_state": {"method": "r²SCAN+rVV10", "program": "dft", "energy_above_hull_meV_per_atom": 0, "magnetic_order": "ferromagnetic", "kind_of_order_is_decided_in_this_method": false}, "notes_on_the_results": {"notes": ["HSE06 puts the conduction bottom near k = (0, 0.59, 0), so the electrons' masses may differ from these.", "HSE06 puts the valence top near k = (0.67, 0, 0), so the holes' masses may differ from these.", "The gap of these bands, 0.93 eV, is well under HSE06's, 2.49, but HSE06 can overstate the gaps of such compounds, so either may be the nearer.", "The remaining notes are on the crystal's structure and ground state.", "The magnetic order is undecided, since the lowest states are too close to rank with confidence."], "on_the_method": {"known_error": "We have no test on magnets or on bands as narrow as its electrons', whose masses depend strongly on the functional, and whose real carriers often hop as small polarons."}}, "run_times": {"this_property": ["r²SCAN+rVV10 single point with band energies, 7 runs (14 atoms, 96 k-points, spin-polarised): from 9 s (bands at 2 k-points) to 36 s (bands at 320 k-points) on 16 vCPUs, summing to 2.8 min.", "BoltzTraP2, band interpolation and Boltzmann transport (14 atoms, 4 bands, 412 irreducible k-points): 12 s on 4 vCPUs (AMD EPYC).", "Together these used 46 vCPU-minutes."]}}